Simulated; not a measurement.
{"material": "amorphous Ti₄₃La₃₁Ta₂₁Nb₅ oxide", "family": "optical oxide films and glasses", "design": {"base": "Ti", "second": "Nb", "second_percent": 5, "third": "Ta", "third_percent": 21, "fourth": "La", "fourth_percent": 31}, "nominal_atomic_percent": {"La": 10.42, "Nb": 1.68, "O": 66.39, "Ta": 7.06, "Ti": 14.45}, "method": "One cell of this glass, which learned potentials quenched from the melt and DFT then relaxed. One cell's values scatter about the glass's. Springs kept the hot anions from pairing. So fast a quench leaves more disorder than a real glass has, and the composition may really crystallise or unmix. VASP then calculated the cells in r²SCAN+rVV10 at one k-point, without spin. A cell counts as relaxed if no force is over 0.15 eV/Å. A learned potential proposes how the ions follow a strain or a field, and directions in which it slides are pinned. That can leave one cell's modulus a fifth too high. The moduli are Voigt's averages, an upper bound. Neighbours are counted within 1.32 times the cation's usual distance to its three nearest anions, and their means are over the cations. The mean bond length averages each kind of bond's median. The formation energy is from the elements' crystals and molecules, whose runs had their own cutoff and k-meshes, with no correction. The electrons' responses are plain r²SCAN's. The spectrum is of independent electrons on a finer mesh, with the empty bands raised by HSE06's shift. Tauc's line is fitted where α is 30,000 to 200,000 per cm, and no gap is given where it ends well below the cells' lowest transitions. The index is at 633 nm, from ε∞ in a finite field, with that spectrum's dispersion.", "check_against_measurements": {"summary": "Against measurements on dense films and bulk glasses of oxides and oxynitrides, this method's mean error, and its root-mean-square error in a change, were: density 1% low and 5% (45 cases); Young's modulus 18% low and 21% (29 cases); index 1% high and 3% (34 cases); dielectric constant κ 3% low and 37% (76 cases); Tauc gap 13% low and 23% (31 cases, and 1 with no value). Over amorphous materials of all sorts, they were 1% high and 2% for 50 bond lengths, and 1% high and 13% for 53 coordination numbers. No formation energy or thermal conductivity was compared.", "properties": {"density": {"bar": "met", "least_change_taken_as_resolved": "12%"}, "Young's modulus": {"bar": "missed, with an error in a change of 21% (23% among films), against a bar of 11% and 64% for predicting no change", "least_change_taken_as_resolved": "26%"}, "refractive index": {"bar": "missed, with an error in a change of 4.1% among films, against a bar of 3.5% and 19% for predicting no change", "least_change_taken_as_resolved": "7%"}, "dielectric constant κ": {"bar": "missed, with an error in a change of 37% (45% among films), against a bar of 15% and 90% for predicting no change", "least_change_taken_as_resolved": "57%"}, "Tauc gap": {"bar": "missed, with an error in a change of 23%, against a bar of 9% and 39% for predicting no change", "least_change_taken_as_resolved": "26%"}, "mean bond length": {"bar": "missed, with an error in a change of 2.7% among films, against a bar of 2% and 22% for predicting no change", "least_change_taken_as_resolved": "4%"}, "mean coordination number": {"bar": "missed, with an error in a change of 13% (15% among films), against a bar of 10% and 69% for predicting no change", "least_change_taken_as_resolved": "17%"}}}, "known_limit": "In the comparison with measurements, five of nine films with much La or Zr had a calculated κ of 1.6 to 1.8 times the measured one, though two of LaLuO₃ had a third too little. So a rise in κ that comes from adding either may not be real.", "atoms_in_the_cell": {"La": 10, "Nb": 1, "O": 65, "Ta": 7, "Ti": 15}, "density_g_per_cm3": 5.848, "youngs_modulus_gpa": 112.696, "mean_coordination": 6.364, "mean_bond_length_angstrom": 2.167, "formation_energy_ev_per_atom": -3.416, "static_dielectric_constant": 26.942, "refractive_index": 2.214, "tauc_gap_ev": 4.35, "bulk_modulus_gpa": 99.871, "shear_modulus_gpa": 42.95, "electronic_dielectric_constant": 4.684, "hse06_gap_between_levels_at_gamma_ev": 4.385, "failures": [], "structure_from_the_learned_potential": {"cubic_cell_side_angstrom": 10.85, "positions_angstrom": {"La": [[9.404, 2.096, 8.712], [5.713, 0.453, 2.263], [10.181, 8.931, 5.329], [10.065, 0.374, 2.046], [8.194, 3.46, 1.006], [5.513, 1.187, 9.292], [2.469, 3.147, 8.246], [3.164, 10.169, 4.775], [4.272, 6.028, 10.295], [10.588, 5.134, 6.244]], "Nb": [[2.224, 7.418, 7.839]], "O": [[7.601, 8.647, 0.357], [8.489, 4.794, 7.825], [7.604, 7.439, 4.011], [2.312, 7.539, 9.812], [6.961, 8.237, 7.123], [1.698, 5.085, 4.444], [4.867, 4.282, 8.693], [3.886, 3.283, 3.495], [3.188, 9.235, 7.372], [8.789, 2.193, 2.965], [10.408, 0.441, 4.453], [1.763, 6.675, 2.481], [7.713, 0.625, 10.514], [2.814, 5.539, 8.147], [0.485, 3.746, 9.52], [3.487, 10.354, 2.502], [0.411, 6.25, 8.426], [6.178, 9.674, 9.128], [2.793, 2.864, 10.546], [5.878, 8.541, 2.505], [7.281, 4.784, 2.708], [3.772, 3.903, 6.133], [1.975, 10.302, 9.958], [9.156, 7.014, 6.391], [7.281, 3.113, 9.66], [6.267, 5.668, 7.006], [8.349, 6.77, 1.678], [10.014, 9.894, 10.469], [5.25, 8.791, 5.488], [0.664, 1.28, 7.908], [1.244, 8.673, 3.951], [4.948, 0.737, 4.436], [1.292, 9.327, 1.261], [6.514, 2.971, 4.581], [1.532, 1.159, 1.349], [0.785, 8.866, 8.314], [1.254, 3.326, 2.581], [10.219, 2.201, 0.333], [9.643, 2.397, 6.203], [5.986, 2.746, 1.697], [1.199, 3.254, 6.204], [2.096, 1.564, 4.742], [9.255, 5.302, 10.404], [10.463, 6.51, 3.839], [4.369, 0.395, 0.257], [9.762, 8.862, 2.779], [9.838, 4.739, 2.224], [4.757, 5.286, 1.543], [1.147, 10.432, 6.241], [5.398, 0.08, 7.028], [5.326, 5.705, 4.292], [1.088, 7.329, 6.125], [10.819, 7.336, 0.361], [3.651, 7.812, 3.769], [6.455, 2.546, 7.279], [3.289, 0.963, 8.174], [8.722, 7.796, 9.079], [3.392, 6.743, 6.031], [6.768, 6.144, 9.784], [4.511, 7.363, 8.234], [8.781, 10.711, 8.099], [8.851, 4.514, 4.77], [1.243, 4.967, 0.723], [7.687, 0.862, 5.275], [7.836, 10.38, 2.403]], "Ta": [[1.184, 2.966, 0.596], [5.459, 4.191, 2.861], [8.23, 9.898, 9.671], [5.557, 7.553, 4.101], [0.46, 1.38, 5.828], [5.309, 9.06, 7.514], [7.896, 6.687, 7.676]], "Ti": [[4.37, 5.491, 6.918], [8.171, 6.858, 10.686], [2.735, 10.732, 0.931], [0.151, 5.589, 10.074], [2.137, 7.026, 4.428], [6.083, 1.383, 5.702], [2.609, 3.399, 4.717], [1.935, 10.634, 8.115], [8.336, 2.605, 4.633], [0.473, 8.019, 2.204], [7.791, 8.574, 2.268], [6.679, 4.056, 8.223], [0.712, 5.076, 2.65], [8.722, 5.809, 3.42], [0.731, 8.812, 10.183]]}}, "structure_relaxed_by_dft": {"cubic_cell_side_angstrom": 10.857, "positions_angstrom": {"La": [[9.366, 2.067, 8.689], [5.707, 0.462, 2.269], [10.195, 8.916, 5.333], [10.076, 0.375, 2.04], [8.206, 3.473, 0.999], [5.502, 1.224, 9.299], [2.443, 3.142, 8.221], [3.164, 10.155, 4.779], [4.249, 5.966, 10.272], [10.58, 5.143, 6.258]], "Nb": [[2.242, 7.421, 7.846]], "O": [[7.646, 8.685, 0.379], [8.505, 4.789, 7.82], [7.612, 7.438, 4.036], [2.304, 7.509, 9.817], [6.942, 8.22, 7.145], [1.725, 5.096, 4.446], [4.858, 4.218, 8.625], [3.904, 3.264, 3.481], [3.184, 9.243, 7.387], [8.8, 2.205, 2.966], [10.415, 0.433, 4.448], [1.742, 6.688, 2.494], [7.752, 0.671, 10.455], [2.807, 5.522, 8.115], [0.492, 3.762, 9.534], [3.479, 10.373, 2.5], [0.402, 6.271, 8.432], [6.204, 9.688, 9.141], [2.808, 2.897, 10.538], [5.897, 8.577, 2.558], [7.29, 4.789, 2.727], [3.756, 3.874, 6.097], [1.972, 10.307, 9.966], [9.163, 7.038, 6.429], [7.258, 3.158, 9.676], [6.267, 5.655, 7.022], [8.34, 6.785, 1.697], [10.021, 9.898, 10.47], [5.25, 8.806, 5.517], [0.656, 1.283, 7.9], [1.247, 8.676, 3.953], [4.961, 0.707, 4.451], [1.276, 9.364, 1.27], [6.517, 2.952, 4.583], [1.536, 1.185, 1.333], [0.79, 8.878, 8.318], [1.272, 3.34, 2.594], [10.224, 2.223, 0.342], [9.638, 2.375, 6.21], [6.005, 2.751, 1.692], [1.171, 3.25, 6.16], [2.098, 1.541, 4.731], [9.256, 5.339, 10.416], [10.463, 6.51, 3.9], [4.368, 0.413, 0.254], [9.76, 8.863, 2.785], [9.849, 4.771, 2.233], [4.763, 5.31, 1.547], [1.151, 10.428, 6.248], [5.399, 0.093, 7.055], [5.328, 5.689, 4.31], [1.102, 7.322, 6.132], [10.828, 7.357, 0.367], [3.66, 7.808, 3.781], [6.586, 2.495, 7.284], [3.274, 0.97, 8.187], [8.707, 7.814, 9.101], [3.417, 6.746, 6.042], [6.764, 6.164, 9.79], [4.489, 7.38, 8.26], [8.825, 10.691, 8.08], [8.849, 4.505, 4.778], [1.231, 4.982, 0.734], [7.691, 0.826, 5.242], [7.843, 10.406, 2.381]], "Ta": [[1.186, 2.99, 0.577], [5.468, 4.2, 2.857], [8.222, 9.899, 9.656], [5.563, 7.552, 4.137], [0.459, 1.373, 5.826], [5.298, 9.066, 7.53], [7.894, 6.69, 7.707]], "Ti": [[4.371, 5.438, 6.886], [8.158, 6.88, 10.72], [2.732, 10.757, 0.927], [0.152, 5.616, 10.085], [2.144, 7.017, 4.453], [6.101, 1.354, 5.705], [2.589, 3.375, 4.666], [1.922, 10.635, 8.115], [8.338, 2.597, 4.636], [0.48, 8.046, 2.211], [7.798, 8.597, 2.296], [6.703, 4.038, 8.189], [0.719, 5.088, 2.671], [8.73, 5.811, 3.44], [0.717, 8.837, 10.191]]}}, "run_times": ["melt and quench on the learned potential PET-MAD-S 1.6 (with VASP's single points, to correct its pressure), 6 runs (98 to 104 atoms): 4,881 to 13,290 s each on 4 vCPUs (Intel Xeon).", "r²SCAN+rVV10 relaxation in VASP, 6 runs (98 to 104 atoms): 1,000 to 2,922 s each on 16 vCPUs (AMD EPYC, Intel Xeon).", "r²SCAN response to a field in VASP, 4 runs (98 to 104 atoms): 3,378 to 5,122 s each on 16 vCPUs (AMD EPYC).", "r²SCAN+rVV10 force constants in VASP, 4 runs (98 to 104 atoms): 697 to 1,717 s each on 16 vCPUs (AMD EPYC, Intel Xeon).", "r²SCAN+rVV10 elastic constants in VASP, with no result: 1,606 s on 16 vCPUs (Intel Xeon).", "HSE06 levels in VASP, 4 runs (98 to 104 atoms): 271 to 594 s each on 16 vCPUs (AMD EPYC, Intel Xeon).", "r²SCAN optical spectrum in VASP, 4 runs (98 to 104 atoms): 1,117 to 1,932 s each on 16 vCPUs (AMD EPYC).", "r²SCAN response to a field in VASP (again, by damped steps, as the Born charges had missed their sum rule) (98 atoms): 1,943 s on 16 vCPUs (Intel Xeon).", "r²SCAN+rVV10 elastic constants in VASP, 5 runs (98 to 104 atoms): 1,268 to 4,589 s each on 16 vCPUs (AMD EPYC, Intel Xeon)."]}